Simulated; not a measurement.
{"formula": "LiAcPt2Si2", "space_group": "P-3m1", "property": "orbital make-up of the electronic states", "method": {"name": "r²SCAN, with Löwdin's projections of the states", "program": "our DFT code", "known_error": "In our tests on 61 crystals, our DFT code and VASP agreed within 0.05 eV on a centre and 1 point on a share nine times in ten, but another choice of orbitals often changes a share by 10 to 60% of itself, and typically moves a centre by 0.1 eV, or by 0.3 for an early metal's d and 0.7 for a metal's p."}, "notes": ["Our DFT code projects the states on free atoms' orbitals, made orthogonal by Löwdin's method, and our own script averages over energy, so counts and shares are approximate.", "A shell's centre is the mean energy of the middle 80% of its filled states, over all its element's atoms, and its marks are the means around their 10% and 90% points. Its count includes its share of the bonds, so a formally empty shell has one too.", "Energies are from the Fermi level, and states are counted down to −12 eV, or −17 for Ac 6d and Si 3p. A shell may have gaps between its marks, so its centre is a mean and needn't be a level. Weight in a distant band can pull a mark far out, and the centre too.", "Densities of states are of both spins, and are converged to about 5%, except beside narrow peaks and in dips. Those at the Fermi level are averaged over about 0.1 eV, so beside a steep edge they take in its tail.", "The rest of the states lies in shells that aren't named, such as most elements' outer s, or in no orbital, as between the atoms. Most metals' empty p shells aren't projected on, so their neighbours' counts and shares take in part of that weight.", "The d shell of Ac is wide enough to take in part of the neighbours' states, so its weight in the filled states and at the Fermi level can be too high.", "The f shell of Ac is empty in the free atom, so its count is mixed in from other states, and its weight in the filled states and at the Fermi level depends much on the projection.", "These states are calculated without spin–orbit coupling, which would split Pt 5d."], "structure": {"cell": {"a": 4.237, "c": 7.204}, "sites": [["Li", "1a", 0, 0, 0], ["Ac", "1b", 0, 0, 0.5], ["Pt", "2d", "1/3", "2/3", 0.1389], ["Si", "2d", "1/3", "2/3", 0.8]], "relaxed_in": "r²SCAN", "starting_structure": "a calculated one from the Alexandria database"}, "values": {"filled_shells": {"Ac 6d": {"electrons_per_atom": 2.2, "centre_eV": -2.82, "lower_mark_eV": -8.2, "upper_mark_eV": -0.4}, "Ac 5f": {"electrons_per_atom": 0.4, "centre_eV": -3.03, "lower_mark_eV": -8.2, "upper_mark_eV": -0.4}, "Pt 5d": {"electrons_per_atom": 9.0, "centre_eV": -4.15, "lower_mark_eV": -6.1, "upper_mark_eV": -2.2}, "Si 3p": {"electrons_per_atom": 2.9, "centre_eV": -3.76, "lower_mark_eV": -6.9, "upper_mark_eV": -0.7}}, "states_at_the_fermi_level_per_eV_per_atom": 0.35, "mean_states_per_eV_per_atom_in_ranges_from_the_fermi_level": {"−1.5 to 0 eV": 0.4, "−0.3 to 0 eV": 0.36, "0 to 0.3 eV": 0.35, "0 to 1.5 eV": 0.4}, "shares_at_the_fermi_level_percent": {"Si 3p": 34, "Ac 6d": 25, "Pt 5d": 23, "Ac 5f": 5, "the rest": 13}, "states_at_the_fermi_level_per_eV_per_atom_of_its_element": {"Ac 6d": 0.52, "Ac 5f": 0.1, "Pt 5d": 0.24, "Si 3p": 0.35}}, "ground_state": {"method": "r²SCAN", "program": "our DFT code", "energy_above_hull_meV_per_atom": 0, "magnetic_order": "none"}, "notes_on_the_results": {"notes": ["Within 1.5 eV of the Fermi level the density of states, per eV and atom and averaged over about 0.1 eV, is highest (0.51) at −1.00 eV. Within 1.5 eV of the Fermi level it is lowest (0.29) at the upper end of that range."]}, "run_times": {"this_property": ["Our DFT code, r²SCAN single point with density of states (6 atoms, 500 k-points, 2,916-point k-mesh for the density of states): 11 s on 16 vCPUs (Intel Xeon)."]}}